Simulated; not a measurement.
{"formula": "VP", "space_group": "P6_3/mmc", "property": "magnetic moments under pressure", "method": {"name": "r²SCAN, from cells of slightly less and more volume with the shape and atoms relaxed, at 0 K", "program": "dft", "known_error": "In our tests of r²SCAN on three strongly magnetic metals, the net moment's fall with pressure was within 12% of the measured one in two of them, but three times too small in YFe₂, and in 29 crystals whose d ln m/d ln V was 1 or more, another meta-GGA found no magnetic order in half, and typically differed by a factor of two in the rest."}, "notes": ["r²SCAN can give V, Cr or Mn moments that are too large, or that the real metal lacks, and may then make it far too soft. In one test, on ten metals in which a third or more of the atoms were of those elements and had at least 1 μB, three bulk moduli were 24 to 43% below the measured ones, and the rest within 18%.", "The remaining notes are on the crystal's structure and ground state.", "A non-collinear magnetic order, of which none was calculated, may be lower.", "r²SCAN can give a metal moments that are too large, or that the real one lacks, and can choose the wrong order."], "caution": "The crystal's structure or ground state is in some doubt; see the notes after the results.", "values": {"log_moment_slope_with_log_volume": 3.04, "hydrostatic_bulk_modulus_GPa": 112}, "structure": {"cell": {"a": 3.267, "c": 6.053}, "sites": [["V", "2a", 0, 0, 0], ["P", "2c", "1/3", "2/3", 0.25]], "relaxed_in": "r²SCAN", "starting_structure": "a measured one from the Crystallography Open Database"}, "ground_state": {"method": "r²SCAN", "program": "dft", "energy_above_hull_meV_per_atom": 0, "magnetic_order": "antiferromagnetic"}, "notes_on_the_results": {"notes": ["With 2% less and more volume (steps of 0.02 in ln V), and the shape and atoms relaxed, in the same magnetic order, the pressure changes by +2.30 and −2.17 GPa, which is a bulk modulus of 112 GPa. Each 1% of volume changes a by 0.47% and c by 0.06%.", "The integral of the spin density's size, which is 0.72 μB per atom, changes by −6.42% when squeezed and by +5.76% when stretched, so d ln m/d ln V is 3.04.", "The remaining notes are on the crystal's structure and ground state.", "Only estimates put some other structures of this formula higher, so one may still be lower. They rest partly on a stored DFT result in the DFT code's r²SCAN+rVV10, shifted by a fit to the scale of the DFT code's r²SCAN, and partly on a structure that a learned potential relaxed, and DFT didn't.", "In its magnetic order, a distortion strains the crystal by up to 0.3%, which is averaged out in the structure that is given."]}, "run_times": {"this_property": ["r²SCAN relaxation in a fixed cell, 6 runs (8 atoms, 792 k-points, spin-polarised): from 24 s (1 step) to 55 s (3 steps) on 16 vCPUs (AMD EPYC), summing to 4.2 min."]}}